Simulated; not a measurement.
{"series": "on β-Si₃N₄(0001) with 6.0 NH₂ and 6.0 NH per nm²: MI₄ binds at N–H and loses I as HI", "what_changes": "the central atom M", "about": "These values are gathered from the members' own records, and the series may have further members that aren't given here. A pair of members is compared in the methods that have both. The methods disagree on it if two put it in opposite orders, each by more than any stated margin, and it's otherwise too close to tell if one is within that margin. Signs are counted likewise. A percentage is null where the mean size is within the margin. Agreement between methods doesn't show that they're right.", "quantities": [{"quantity": "the barrier from the lowest earlier minimum on the surface to the saddle, in eV", "methods_and_checks": [{"for": ["Ge", "Sn", "Ti"], "about": "Plane-wave PAW DFT on slabs in VASP 6.6.1, with no zero-point terms. A learned potential proposed the structures, r²SCAN+rVV10 converged them, and any other method is a single point on those. This sort of step missed our check against measurements. Against 4 measured apparent activation energies, of silanes with silica's OH and of water with Al–CH₃, with zero-point terms added, r²SCAN+rVV10 was off by 0.27 eV on average (31% of their mean size), and too low in 2. On the same structures the error was 0.26 eV (30%) in HSE06-D3(BJ), 0.28 eV (33%) in rev-vdW-DF2, 0.48 eV (56%) in RPBE. Of 5 differences over 0.3 eV between those cases, r²SCAN+rVV10 had the right sign in 3, and was off by 0.45 eV (55%) on average. One reference was measured in supercritical CO₂, and one is our slope through two measured rates. No barrier of a metal precursor, or on a nitride, was checked. As a rough test of energies, one molecule's ligand exchanges in r²SCAN+rVV10 released this share of a whole cycle's measured heat, which includes the film's condensation: 72% for Al₂O₃. These checks, and any counts of repeated searches, are from calculations in our DFT code, another code. On our DFT code's structures for 81 cases, VASP's barriers and energies differed from that code's by a mean 0.016 eV in r²SCAN+rVV10 (1.4% of their mean size), by 0.009 eV or less in HSE06-D3(BJ) and RPBE (under 1%), and by 0.031 eV in rev-vdW-DF2 (3%). In the 38 quickest of 64 cases that were repeated whole, r²SCAN+rVV10's values differed by a median 0.013 eV (1%). But three of those searches ended with another path or site, and had values up to fourfold, or 1.5 eV, apart. RPBE has no dispersion term, so can put a state that dispersion binds, as it does a large adsorbed molecule, far too high. The methods' agreement is therefore also counted without it. A value “on a cluster” is a hybrid's on the slab, corrected to the named method on a cluster that is cut from it, and so isn't independent of that hybrid's."}, {"for": ["Zr"], "about": "Plane-wave PAW DFT on slabs in VASP 6.6.1, with no zero-point terms. A learned potential proposed the structures, r²SCAN+rVV10 converged them, and any other method is a single point on those. This sort of step missed our check against measurements. Against 4 measured apparent activation energies, of silanes with silica's OH and of water with Al–CH₃, with zero-point terms added, r²SCAN+rVV10 was off by 0.27 eV on average (31% of their mean size), and too low in 2. On the same structures the error was 0.26 eV (30%) in HSE06-D3(BJ), 0.28 eV (33%) in rev-vdW-DF2, 0.48 eV (56%) in RPBE. Of 5 differences over 0.3 eV between those cases, r²SCAN+rVV10 had the right sign in 3, and was off by 0.45 eV (55%) on average. One reference was measured in supercritical CO₂, and one is our slope through two measured rates. No barrier of a metal precursor, or on a nitride, was checked. As a rough test of energies, one molecule's ligand exchanges in r²SCAN+rVV10 released this share of a whole cycle's measured heat, which includes the film's condensation: 72% for Al₂O₃. These checks, and any counts of repeated searches, are from calculations in our DFT code, another code. On our DFT code's structures for 81 cases, VASP's barriers and energies differed from that code's by a mean 0.016 eV in r²SCAN+rVV10 (1.4% of their mean size), by 0.009 eV or less in HSE06-D3(BJ) and RPBE (under 1%), and by 0.031 eV in rev-vdW-DF2 (3%). In the 38 quickest of 64 cases that were repeated whole, r²SCAN+rVV10's values differed by a median 0.013 eV (1%). But three of those searches ended with another path or site, and had values up to fourfold, or 1.5 eV, apart. RPBE has no dispersion term, so can put a state that dispersion binds, as it does a large adsorbed molecule, far too high. The methods' agreement is therefore also counted without it."}], "members": [{"member": "Ge", "r²SCAN+rVV10": 1.01, "HSE06-D3(BJ)": 0.94, "rev-vdW-DF2": 0.95, "RPBE": 1.57, "ωB97M-V on a cluster": 1.05}, {"member": "Sn", "note": "Its own record lists a doubt. Its largest rise ends at a product far above its lowest.", "r²SCAN+rVV10": 0.64, "HSE06-D3(BJ)": 0.63, "rev-vdW-DF2": 0.67, "RPBE": 1.12, "ωB97M-V on a cluster": 0.77}, {"member": "Ti", "note": "Its own record lists a doubt. A deeper minimum, in which a bond had already parted, isn't counted.", "r²SCAN+rVV10": 0.81, "HSE06-D3(BJ)": 0.87, "rev-vdW-DF2": 0.68, "RPBE": 0.78, "ωB97M-V on a cluster": 1.01}, {"member": "Zr", "note": "Its own record lists a doubt. Its largest rise ends at a product far above its lowest.", "r²SCAN+rVV10": 0.76, "HSE06-D3(BJ)": 0.8, "rev-vdW-DF2": 0.74, "RPBE": 0.94}], "agreement": {"margin": 0.03, "all methods but RPBE and ωB97M-V on a cluster": {"on_each_member's_sign": {"agree": 4, "disagree": 0}, "on_each_pair's_order": {"agree": 4, "disagree": 1, "too_close_to_tell": 1}}, "all methods": {"on_each_member's_sign": {"agree": 4, "disagree": 0}, "on_each_pair's_order": {"agree": 3, "disagree": 3}}, "HSE06-D3(BJ) against r²SCAN+rVV10": {"on_each_member's_sign": {"agree": 4, "disagree": 0}, "on_each_pair's_order": {"agree": 6, "disagree": 0}, "mean_difference": 0.005, "mean_absolute_difference_as_percent_of_the_mean_size": 5.6, "mean_absolute_difference_in_changes_between_members_as_percent_of_their_mean_size": 37.9}, "rev-vdW-DF2 against r²SCAN+rVV10": {"on_each_member's_sign": {"agree": 4, "disagree": 0}, "on_each_pair's_order": {"agree": 4, "disagree": 1, "too_close_to_tell": 1}, "mean_difference": -0.045, "mean_absolute_difference_as_percent_of_the_mean_size": 7.5, "mean_absolute_difference_in_changes_between_members_as_percent_of_their_mean_size": 44.8}, "RPBE against r²SCAN+rVV10": {"on_each_member's_sign": {"agree": 4, "disagree": 0}, "on_each_pair's_order": {"agree": 3, "disagree": 3}, "mean_difference": 0.297, "mean_absolute_difference_as_percent_of_the_mean_size": 38.8, "mean_absolute_difference_in_changes_between_members_as_percent_of_their_mean_size": 178.4}, "ωB97M-V on a cluster against r²SCAN+rVV10": {"on_each_member's_sign": {"agree": 3, "disagree": 0}, "on_each_pair's_order": {"agree": 3, "disagree": 0}, "mean_difference": 0.123, "mean_absolute_difference_as_percent_of_the_mean_size": 15.0, "mean_absolute_difference_in_changes_between_members_as_percent_of_their_mean_size": 43.2}}}, {"quantity": "the largest rise on the whole way from the reactants to the products, any desorption included, in eV", "methods_and_checks": [{"for": ["Ge", "Sn", "Ti"], "about": "Plane-wave PAW DFT on slabs in VASP 6.6.1, with no zero-point terms. A learned potential proposed the structures, r²SCAN+rVV10 converged them, and any other method is a single point on those. This sort of step missed our check against measurements. Against 4 measured apparent activation energies, of silanes with silica's OH and of water with Al–CH₃, with zero-point terms added, r²SCAN+rVV10 was off by 0.27 eV on average (31% of their mean size), and too low in 2. On the same structures the error was 0.26 eV (30%) in HSE06-D3(BJ), 0.28 eV (33%) in rev-vdW-DF2, 0.48 eV (56%) in RPBE. Of 5 differences over 0.3 eV between those cases, r²SCAN+rVV10 had the right sign in 3, and was off by 0.45 eV (55%) on average. One reference was measured in supercritical CO₂, and one is our slope through two measured rates. No barrier of a metal precursor, or on a nitride, was checked. As a rough test of energies, one molecule's ligand exchanges in r²SCAN+rVV10 released this share of a whole cycle's measured heat, which includes the film's condensation: 72% for Al₂O₃. These checks, and any counts of repeated searches, are from calculations in our DFT code, another code. On our DFT code's structures for 81 cases, VASP's barriers and energies differed from that code's by a mean 0.016 eV in r²SCAN+rVV10 (1.4% of their mean size), by 0.009 eV or less in HSE06-D3(BJ) and RPBE (under 1%), and by 0.031 eV in rev-vdW-DF2 (3%). In the 38 quickest of 64 cases that were repeated whole, r²SCAN+rVV10's values differed by a median 0.013 eV (1%). But three of those searches ended with another path or site, and had values up to fourfold, or 1.5 eV, apart. RPBE has no dispersion term, so can put a state that dispersion binds, as it does a large adsorbed molecule, far too high. The methods' agreement is therefore also counted without it. A value “on a cluster” is a hybrid's on the slab, corrected to the named method on a cluster that is cut from it, and so isn't independent of that hybrid's."}, {"for": ["Zr"], "about": "Plane-wave PAW DFT on slabs in VASP 6.6.1, with no zero-point terms. A learned potential proposed the structures, r²SCAN+rVV10 converged them, and any other method is a single point on those. This sort of step missed our check against measurements. Against 4 measured apparent activation energies, of silanes with silica's OH and of water with Al–CH₃, with zero-point terms added, r²SCAN+rVV10 was off by 0.27 eV on average (31% of their mean size), and too low in 2. On the same structures the error was 0.26 eV (30%) in HSE06-D3(BJ), 0.28 eV (33%) in rev-vdW-DF2, 0.48 eV (56%) in RPBE. Of 5 differences over 0.3 eV between those cases, r²SCAN+rVV10 had the right sign in 3, and was off by 0.45 eV (55%) on average. One reference was measured in supercritical CO₂, and one is our slope through two measured rates. No barrier of a metal precursor, or on a nitride, was checked. As a rough test of energies, one molecule's ligand exchanges in r²SCAN+rVV10 released this share of a whole cycle's measured heat, which includes the film's condensation: 72% for Al₂O₃. These checks, and any counts of repeated searches, are from calculations in our DFT code, another code. On our DFT code's structures for 81 cases, VASP's barriers and energies differed from that code's by a mean 0.016 eV in r²SCAN+rVV10 (1.4% of their mean size), by 0.009 eV or less in HSE06-D3(BJ) and RPBE (under 1%), and by 0.031 eV in rev-vdW-DF2 (3%). In the 38 quickest of 64 cases that were repeated whole, r²SCAN+rVV10's values differed by a median 0.013 eV (1%). But three of those searches ended with another path or site, and had values up to fourfold, or 1.5 eV, apart. RPBE has no dispersion term, so can put a state that dispersion binds, as it does a large adsorbed molecule, far too high. The methods' agreement is therefore also counted without it."}], "members": [{"member": "Ge", "r²SCAN+rVV10": 1.01, "HSE06-D3(BJ)": 0.94, "rev-vdW-DF2": 0.95, "RPBE": 1.8, "ωB97M-V on a cluster": 1.05}, {"member": "Sn", "note": "Its own record lists a doubt. Its largest rise ends at a product far above its lowest.", "r²SCAN+rVV10": 1.78, "HSE06-D3(BJ)": 1.95, "rev-vdW-DF2": 1.75, "RPBE": 2.19, "ωB97M-V on a cluster": 1.8}, {"member": "Ti", "note": "Its own record lists a doubt. A deeper minimum, in which a bond had already parted, isn't counted.", "r²SCAN+rVV10": 1.27, "HSE06-D3(BJ)": 1.42, "rev-vdW-DF2": 1.19, "RPBE": 1.55}, {"member": "Zr", "note": "Its own record lists a doubt. Its largest rise ends at a product far above its lowest.", "r²SCAN+rVV10": 1.06, "HSE06-D3(BJ)": 1.19, "rev-vdW-DF2": 1.06, "RPBE": 1.32}], "agreement": {"margin": 0.03, "all methods but RPBE and ωB97M-V on a cluster": {"on_each_member's_sign": {"agree": 4, "disagree": 0}, "on_each_pair's_order": {"agree": 6, "disagree": 0}}, "all methods": {"on_each_member's_sign": {"agree": 4, "disagree": 0}, "on_each_pair's_order": {"agree": 4, "disagree": 2}}, "HSE06-D3(BJ) against r²SCAN+rVV10": {"on_each_member's_sign": {"agree": 4, "disagree": 0}, "on_each_pair's_order": {"agree": 6, "disagree": 0}, "mean_difference": 0.095, "mean_absolute_difference_as_percent_of_the_mean_size": 10.2, "mean_absolute_difference_in_changes_between_members_as_percent_of_their_mean_size": 29.4}, "rev-vdW-DF2 against r²SCAN+rVV10": {"on_each_member's_sign": {"agree": 4, "disagree": 0}, "on_each_pair's_order": {"agree": 6, "disagree": 0}, "mean_difference": -0.0425, "mean_absolute_difference_as_percent_of_the_mean_size": 3.3, "mean_absolute_difference_in_changes_between_members_as_percent_of_their_mean_size": 10.7}, "RPBE against r²SCAN+rVV10": {"on_each_member's_sign": {"agree": 4, "disagree": 0}, "on_each_pair's_order": {"agree": 4, "disagree": 2}, "mean_difference": 0.435, "mean_absolute_difference_as_percent_of_the_mean_size": 34.0, "mean_absolute_difference_in_changes_between_members_as_percent_of_their_mean_size": 68.3}, "ωB97M-V on a cluster against r²SCAN+rVV10": {"on_each_member's_sign": {"agree": 2, "disagree": 0}, "on_each_pair's_order": {"agree": 1, "disagree": 0}, "mean_difference": 0.03, "mean_absolute_difference_as_percent_of_the_mean_size": 2.2, "mean_absolute_difference_in_changes_between_members_as_percent_of_their_mean_size": 2.6}}}, {"quantity": "the saddle's energy from the gas, in eV", "methods_and_checks": [{"for": ["Ge", "Sn", "Ti"], "about": "Plane-wave PAW DFT on slabs in VASP 6.6.1, with no zero-point terms. A learned potential proposed the structures, r²SCAN+rVV10 converged them, and any other method is a single point on those. This sort of step missed our check against measurements. Against 4 measured apparent activation energies, of silanes with silica's OH and of water with Al–CH₃, with zero-point terms added, r²SCAN+rVV10 was off by 0.27 eV on average (31% of their mean size), and too low in 2. On the same structures the error was 0.26 eV (30%) in HSE06-D3(BJ), 0.28 eV (33%) in rev-vdW-DF2, 0.48 eV (56%) in RPBE. Of 5 differences over 0.3 eV between those cases, r²SCAN+rVV10 had the right sign in 3, and was off by 0.45 eV (55%) on average. One reference was measured in supercritical CO₂, and one is our slope through two measured rates. No barrier of a metal precursor, or on a nitride, was checked. As a rough test of energies, one molecule's ligand exchanges in r²SCAN+rVV10 released this share of a whole cycle's measured heat, which includes the film's condensation: 72% for Al₂O₃. These checks, and any counts of repeated searches, are from calculations in our DFT code, another code. On our DFT code's structures for 81 cases, VASP's barriers and energies differed from that code's by a mean 0.016 eV in r²SCAN+rVV10 (1.4% of their mean size), by 0.009 eV or less in HSE06-D3(BJ) and RPBE (under 1%), and by 0.031 eV in rev-vdW-DF2 (3%). In the 38 quickest of 64 cases that were repeated whole, r²SCAN+rVV10's values differed by a median 0.013 eV (1%). But three of those searches ended with another path or site, and had values up to fourfold, or 1.5 eV, apart. RPBE has no dispersion term, so can put a state that dispersion binds, as it does a large adsorbed molecule, far too high. The methods' agreement is therefore also counted without it. A value “on a cluster” is a hybrid's on the slab, corrected to the named method on a cluster that is cut from it, and so isn't independent of that hybrid's."}, {"for": ["Zr"], "about": "Plane-wave PAW DFT on slabs in VASP 6.6.1, with no zero-point terms. A learned potential proposed the structures, r²SCAN+rVV10 converged them, and any other method is a single point on those. This sort of step missed our check against measurements. Against 4 measured apparent activation energies, of silanes with silica's OH and of water with Al–CH₃, with zero-point terms added, r²SCAN+rVV10 was off by 0.27 eV on average (31% of their mean size), and too low in 2. On the same structures the error was 0.26 eV (30%) in HSE06-D3(BJ), 0.28 eV (33%) in rev-vdW-DF2, 0.48 eV (56%) in RPBE. Of 5 differences over 0.3 eV between those cases, r²SCAN+rVV10 had the right sign in 3, and was off by 0.45 eV (55%) on average. One reference was measured in supercritical CO₂, and one is our slope through two measured rates. No barrier of a metal precursor, or on a nitride, was checked. As a rough test of energies, one molecule's ligand exchanges in r²SCAN+rVV10 released this share of a whole cycle's measured heat, which includes the film's condensation: 72% for Al₂O₃. These checks, and any counts of repeated searches, are from calculations in our DFT code, another code. On our DFT code's structures for 81 cases, VASP's barriers and energies differed from that code's by a mean 0.016 eV in r²SCAN+rVV10 (1.4% of their mean size), by 0.009 eV or less in HSE06-D3(BJ) and RPBE (under 1%), and by 0.031 eV in rev-vdW-DF2 (3%). In the 38 quickest of 64 cases that were repeated whole, r²SCAN+rVV10's values differed by a median 0.013 eV (1%). But three of those searches ended with another path or site, and had values up to fourfold, or 1.5 eV, apart. RPBE has no dispersion term, so can put a state that dispersion binds, as it does a large adsorbed molecule, far too high. The methods' agreement is therefore also counted without it."}], "members": [{"member": "Ge", "r²SCAN+rVV10": 0.4, "HSE06-D3(BJ)": 0.12, "rev-vdW-DF2": 0.35, "RPBE": 1.8, "ωB97M-V on a cluster": 0.29}, {"member": "Sn", "note": "Its own record lists a doubt. Its largest rise ends at a product far above its lowest.", "r²SCAN+rVV10": 0.05, "HSE06-D3(BJ)": -0.33, "rev-vdW-DF2": 0.14, "RPBE": 1.98, "ωB97M-V on a cluster": 0.0}, {"member": "Ti", "note": "Its own record lists a doubt. A deeper minimum, in which a bond had already parted, isn't counted.", "r²SCAN+rVV10": -0.04, "HSE06-D3(BJ)": -0.53, "rev-vdW-DF2": -0.02, "RPBE": 1.55, "ωB97M-V on a cluster": -0.26}, {"member": "Zr", "note": "Its own record lists a doubt. Its largest rise ends at a product far above its lowest.", "r²SCAN+rVV10": -0.52, "HSE06-D3(BJ)": -1.01, "rev-vdW-DF2": -0.41, "RPBE": 1.32}], "agreement": {"margin": 0.03, "all methods but RPBE and ωB97M-V on a cluster": {"on_each_member's_sign": {"agree": 2, "disagree": 1, "too_close_to_tell": 1}, "on_each_pair's_order": {"agree": 6, "disagree": 0}}, "all methods": {"on_each_member's_sign": {"agree": 1, "disagree": 3}, "on_each_pair's_order": {"agree": 5, "disagree": 1}}, "HSE06-D3(BJ) against r²SCAN+rVV10": {"on_each_member's_sign": {"agree": 3, "disagree": 1}, "on_each_pair's_order": {"agree": 6, "disagree": 0}, "mean_difference": -0.41, "mean_absolute_difference_as_percent_of_the_mean_size": 162.4, "mean_absolute_difference_in_changes_between_members_as_percent_of_their_mean_size": 26.0}, "rev-vdW-DF2 against r²SCAN+rVV10": {"on_each_member's_sign": {"agree": 3, "disagree": 0, "too_close_to_tell": 1}, "on_each_pair's_order": {"agree": 6, "disagree": 0}, "mean_difference": 0.0425, "mean_absolute_difference_as_percent_of_the_mean_size": 26.7, "mean_absolute_difference_in_changes_between_members_as_percent_of_their_mean_size": 19.3}, "RPBE against r²SCAN+rVV10": {"on_each_member's_sign": {"agree": 2, "disagree": 2}, "on_each_pair's_order": {"agree": 5, "disagree": 1}, "mean_difference": 1.69, "mean_absolute_difference_as_percent_of_the_mean_size": 669.3, "mean_absolute_difference_in_changes_between_members_as_percent_of_their_mean_size": 64.6}, "ωB97M-V on a cluster against r²SCAN+rVV10": {"on_each_member's_sign": {"agree": 2, "disagree": 0, "too_close_to_tell": 1}, "on_each_pair's_order": {"agree": 3, "disagree": 0}, "mean_difference": -0.127, "mean_absolute_difference_as_percent_of_the_mean_size": 77.6, "mean_absolute_difference_in_changes_between_members_as_percent_of_their_mean_size": 38.6}}}, {"quantity": "the adsorption energy, in eV", "methods_and_checks": [{"for": ["Ge", "Sn", "Ti"], "about": "Plane-wave PAW DFT on slabs in VASP 6.6.1, with no zero-point terms. A learned potential proposed the structures, r²SCAN+rVV10 converged them, and any other method is a single point on those. This sort of step missed our check against measurements. Against 4 measured apparent activation energies, of silanes with silica's OH and of water with Al–CH₃, with zero-point terms added, r²SCAN+rVV10 was off by 0.27 eV on average (31% of their mean size), and too low in 2. On the same structures the error was 0.26 eV (30%) in HSE06-D3(BJ), 0.28 eV (33%) in rev-vdW-DF2, 0.48 eV (56%) in RPBE. Of 5 differences over 0.3 eV between those cases, r²SCAN+rVV10 had the right sign in 3, and was off by 0.45 eV (55%) on average. One reference was measured in supercritical CO₂, and one is our slope through two measured rates. No barrier of a metal precursor, or on a nitride, was checked. As a rough test of energies, one molecule's ligand exchanges in r²SCAN+rVV10 released this share of a whole cycle's measured heat, which includes the film's condensation: 72% for Al₂O₃. These checks, and any counts of repeated searches, are from calculations in our DFT code, another code. On our DFT code's structures for 81 cases, VASP's barriers and energies differed from that code's by a mean 0.016 eV in r²SCAN+rVV10 (1.4% of their mean size), by 0.009 eV or less in HSE06-D3(BJ) and RPBE (under 1%), and by 0.031 eV in rev-vdW-DF2 (3%). In the 38 quickest of 64 cases that were repeated whole, r²SCAN+rVV10's values differed by a median 0.013 eV (1%). But three of those searches ended with another path or site, and had values up to fourfold, or 1.5 eV, apart. RPBE has no dispersion term, so can put a state that dispersion binds, as it does a large adsorbed molecule, far too high. The methods' agreement is therefore also counted without it. A value “on a cluster” is a hybrid's on the slab, corrected to the named method on a cluster that is cut from it, and so isn't independent of that hybrid's."}, {"for": ["Zr"], "about": "Plane-wave PAW DFT on slabs in VASP 6.6.1, with no zero-point terms. A learned potential proposed the structures, r²SCAN+rVV10 converged them, and any other method is a single point on those. This sort of step missed our check against measurements. Against 4 measured apparent activation energies, of silanes with silica's OH and of water with Al–CH₃, with zero-point terms added, r²SCAN+rVV10 was off by 0.27 eV on average (31% of their mean size), and too low in 2. On the same structures the error was 0.26 eV (30%) in HSE06-D3(BJ), 0.28 eV (33%) in rev-vdW-DF2, 0.48 eV (56%) in RPBE. Of 5 differences over 0.3 eV between those cases, r²SCAN+rVV10 had the right sign in 3, and was off by 0.45 eV (55%) on average. One reference was measured in supercritical CO₂, and one is our slope through two measured rates. No barrier of a metal precursor, or on a nitride, was checked. As a rough test of energies, one molecule's ligand exchanges in r²SCAN+rVV10 released this share of a whole cycle's measured heat, which includes the film's condensation: 72% for Al₂O₃. These checks, and any counts of repeated searches, are from calculations in our DFT code, another code. On our DFT code's structures for 81 cases, VASP's barriers and energies differed from that code's by a mean 0.016 eV in r²SCAN+rVV10 (1.4% of their mean size), by 0.009 eV or less in HSE06-D3(BJ) and RPBE (under 1%), and by 0.031 eV in rev-vdW-DF2 (3%). In the 38 quickest of 64 cases that were repeated whole, r²SCAN+rVV10's values differed by a median 0.013 eV (1%). But three of those searches ended with another path or site, and had values up to fourfold, or 1.5 eV, apart. RPBE has no dispersion term, so can put a state that dispersion binds, as it does a large adsorbed molecule, far too high. The methods' agreement is therefore also counted without it."}], "members": [{"member": "Ge", "r²SCAN+rVV10": -0.61, "HSE06-D3(BJ)": -0.82, "rev-vdW-DF2": -0.6, "RPBE": 0.22, "ωB97M-V on a cluster": -0.76}, {"member": "Sn", "note": "Its own record lists a doubt. Its largest rise ends at a product far above its lowest.", "r²SCAN+rVV10": -0.59, "HSE06-D3(BJ)": -0.96, "rev-vdW-DF2": -0.53, "RPBE": 0.86, "ωB97M-V on a cluster": -0.76}, {"member": "Ti", "note": "Its own record lists a doubt. In its adsorbed state a bond of the surface's own has already changed. A deeper minimum, in which a bond had already parted, isn't counted.", "r²SCAN+rVV10": -0.85, "HSE06-D3(BJ)": -1.41, "rev-vdW-DF2": -0.7, "RPBE": 0.77, "ωB97M-V on a cluster": -1.26}, {"member": "Zr", "note": "Its own record lists a doubt. In its adsorbed state a bond of the surface's own has already changed. Its largest rise ends at a product far above its lowest.", "r²SCAN+rVV10": -1.23, "HSE06-D3(BJ)": -1.74, "rev-vdW-DF2": -1.08, "RPBE": 0.38}], "agreement": {"margin": 0.03, "all methods but RPBE and ωB97M-V on a cluster": {"on_each_member's_sign": {"agree": 4, "disagree": 0}, "on_each_pair's_order": {"agree": 5, "disagree": 1}}, "all methods": {"on_each_member's_sign": {"agree": 0, "disagree": 4}, "on_each_pair's_order": {"agree": 3, "disagree": 3}}, "HSE06-D3(BJ) against r²SCAN+rVV10": {"on_each_member's_sign": {"agree": 4, "disagree": 0}, "on_each_pair's_order": {"agree": 5, "disagree": 0, "too_close_to_tell": 1}, "mean_difference": -0.412, "mean_absolute_difference_as_percent_of_the_mean_size": 50.3, "mean_absolute_difference_in_changes_between_members_as_percent_of_their_mean_size": 55.1}, "rev-vdW-DF2 against r²SCAN+rVV10": {"on_each_member's_sign": {"agree": 4, "disagree": 0}, "on_each_pair's_order": {"agree": 5, "disagree": 0, "too_close_to_tell": 1}, "mean_difference": 0.0925, "mean_absolute_difference_as_percent_of_the_mean_size": 11.3, "mean_absolute_difference_in_changes_between_members_as_percent_of_their_mean_size": 23.6}, "RPBE against r²SCAN+rVV10": {"on_each_member's_sign": {"agree": 0, "disagree": 4}, "on_each_pair's_order": {"agree": 3, "disagree": 2, "too_close_to_tell": 1}, "mean_difference": 1.38, "mean_absolute_difference_as_percent_of_the_mean_size": 168.0, "mean_absolute_difference_in_changes_between_members_as_percent_of_their_mean_size": 117.1}, "ωB97M-V on a cluster against r²SCAN+rVV10": {"on_each_member's_sign": {"agree": 3, "disagree": 0}, "on_each_pair's_order": {"agree": 2, "disagree": 0, "too_close_to_tell": 1}, "mean_difference": -0.243, "mean_absolute_difference_as_percent_of_the_mean_size": 35.6, "mean_absolute_difference_in_changes_between_members_as_percent_of_their_mean_size": 100.0}}}, {"quantity": "the reaction energy, in eV", "methods_and_checks": [{"for": ["Ge", "Sn", "Ti"], "about": "Plane-wave PAW DFT on slabs in VASP 6.6.1, with no zero-point terms. A learned potential proposed the structures, r²SCAN+rVV10 converged them, and any other method is a single point on those. This sort of step missed our check against measurements. Against 4 measured apparent activation energies, of silanes with silica's OH and of water with Al–CH₃, with zero-point terms added, r²SCAN+rVV10 was off by 0.27 eV on average (31% of their mean size), and too low in 2. On the same structures the error was 0.26 eV (30%) in HSE06-D3(BJ), 0.28 eV (33%) in rev-vdW-DF2, 0.48 eV (56%) in RPBE. Of 5 differences over 0.3 eV between those cases, r²SCAN+rVV10 had the right sign in 3, and was off by 0.45 eV (55%) on average. One reference was measured in supercritical CO₂, and one is our slope through two measured rates. No barrier of a metal precursor, or on a nitride, was checked. As a rough test of energies, one molecule's ligand exchanges in r²SCAN+rVV10 released this share of a whole cycle's measured heat, which includes the film's condensation: 72% for Al₂O₃. These checks, and any counts of repeated searches, are from calculations in our DFT code, another code. On our DFT code's structures for 81 cases, VASP's barriers and energies differed from that code's by a mean 0.016 eV in r²SCAN+rVV10 (1.4% of their mean size), by 0.009 eV or less in HSE06-D3(BJ) and RPBE (under 1%), and by 0.031 eV in rev-vdW-DF2 (3%). In the 38 quickest of 64 cases that were repeated whole, r²SCAN+rVV10's values differed by a median 0.013 eV (1%). But three of those searches ended with another path or site, and had values up to fourfold, or 1.5 eV, apart. RPBE has no dispersion term, so can put a state that dispersion binds, as it does a large adsorbed molecule, far too high. The methods' agreement is therefore also counted without it. A value “on a cluster” is a hybrid's on the slab, corrected to the named method on a cluster that is cut from it, and so isn't independent of that hybrid's."}, {"for": ["Zr"], "about": "Plane-wave PAW DFT on slabs in VASP 6.6.1, with no zero-point terms. A learned potential proposed the structures, r²SCAN+rVV10 converged them, and any other method is a single point on those. This sort of step missed our check against measurements. Against 4 measured apparent activation energies, of silanes with silica's OH and of water with Al–CH₃, with zero-point terms added, r²SCAN+rVV10 was off by 0.27 eV on average (31% of their mean size), and too low in 2. On the same structures the error was 0.26 eV (30%) in HSE06-D3(BJ), 0.28 eV (33%) in rev-vdW-DF2, 0.48 eV (56%) in RPBE. Of 5 differences over 0.3 eV between those cases, r²SCAN+rVV10 had the right sign in 3, and was off by 0.45 eV (55%) on average. One reference was measured in supercritical CO₂, and one is our slope through two measured rates. No barrier of a metal precursor, or on a nitride, was checked. As a rough test of energies, one molecule's ligand exchanges in r²SCAN+rVV10 released this share of a whole cycle's measured heat, which includes the film's condensation: 72% for Al₂O₃. These checks, and any counts of repeated searches, are from calculations in our DFT code, another code. On our DFT code's structures for 81 cases, VASP's barriers and energies differed from that code's by a mean 0.016 eV in r²SCAN+rVV10 (1.4% of their mean size), by 0.009 eV or less in HSE06-D3(BJ) and RPBE (under 1%), and by 0.031 eV in rev-vdW-DF2 (3%). In the 38 quickest of 64 cases that were repeated whole, r²SCAN+rVV10's values differed by a median 0.013 eV (1%). But three of those searches ended with another path or site, and had values up to fourfold, or 1.5 eV, apart. RPBE has no dispersion term, so can put a state that dispersion binds, as it does a large adsorbed molecule, far too high. The methods' agreement is therefore also counted without it."}], "members": [{"member": "Ge", "r²SCAN+rVV10": 0.19, "HSE06-D3(BJ)": -0.07, "rev-vdW-DF2": 0.23, "RPBE": 1.06, "ωB97M-V on a cluster": -0.07}, {"member": "Sn", "note": "Its own record lists a doubt. Its largest rise ends at a product far above its lowest.", "r²SCAN+rVV10": 0.52, "HSE06-D3(BJ)": 0.28, "rev-vdW-DF2": 0.53, "RPBE": 1.32}, {"member": "Ti", "note": "Its own record lists a doubt. A deeper minimum, in which a bond had already parted, isn't counted.", "r²SCAN+rVV10": -0.08, "HSE06-D3(BJ)": -0.43, "rev-vdW-DF2": -0.03, "RPBE": 0.8}, {"member": "Zr", "note": "Its own record lists a doubt. Its largest rise ends at a product far above its lowest.", "r²SCAN+rVV10": -0.97, "HSE06-D3(BJ)": -1.52, "rev-vdW-DF2": -0.88, "RPBE": 0.53}], "agreement": {"margin": 0.03, "all methods but RPBE and ωB97M-V on a cluster": {"on_each_member's_sign": {"agree": 2, "disagree": 1, "too_close_to_tell": 1}, "on_each_pair's_order": {"agree": 6, "disagree": 0}}, "all methods": {"on_each_member's_sign": {"agree": 1, "disagree": 3}, "on_each_pair's_order": {"agree": 6, "disagree": 0}}, "HSE06-D3(BJ) against r²SCAN+rVV10": {"on_each_member's_sign": {"agree": 3, "disagree": 1}, "on_each_pair's_order": {"agree": 6, "disagree": 0}, "mean_difference": -0.35, "mean_absolute_difference_as_percent_of_the_mean_size": 79.5, "mean_absolute_difference_in_changes_between_members_as_percent_of_their_mean_size": 21.5}, "rev-vdW-DF2 against r²SCAN+rVV10": {"on_each_member's_sign": {"agree": 3, "disagree": 0, "too_close_to_tell": 1}, "on_each_pair's_order": {"agree": 6, "disagree": 0}, "mean_difference": 0.0475, "mean_absolute_difference_as_percent_of_the_mean_size": 10.8, "mean_absolute_difference_in_changes_between_members_as_percent_of_their_mean_size": 5.3}, "RPBE against r²SCAN+rVV10": {"on_each_member's_sign": {"agree": 2, "disagree": 2}, "on_each_pair's_order": {"agree": 6, "disagree": 0}, "mean_difference": 1.01, "mean_absolute_difference_as_percent_of_the_mean_size": 230.1, "mean_absolute_difference_in_changes_between_members_as_percent_of_their_mean_size": 44.5}}}]}